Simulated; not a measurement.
{"formula": "RuCu2Zn8", "space_group": "C2/m", "property": "Mössbauer parameters", "of": {"nucleus": "99Ru"}, "method": {"name": "r²SCAN", "program": "dft", "known_error": "In our tests its isomer shifts missed 11 measured ones by 0.06 mm/s on average, of a range of 1.9."}, "notes": ["The parameters are for atoms at rest. Velocities are for the γ ray of 89.4 keV. The coupling is eQVzz, for the excited level's tabulated quadrupole moment Q of +231 mb (Stone, IAEA, INDC(NDS)-0833, 2021).", "The hyperfine field rests on the calculated magnetic order, leaves out its orbital and dipolar parts, which can be as large, and isn't given as a value. In our tests on two oxides, with parallel spins, it was 0.9 and 2.9 times the measured one.", "The isomer shift is against Ru metal, from the density at the nucleus by a straight line that is fitted to the measured shifts of 11 sites. Four of those are complex ions, which we calculated in salts of our own choice. We haven't compared this nucleus's calculated couplings with measured ones.", "The gradients are those of the magnetic state, whose order, uneven filling of the orbitals or slight distortion can give a site a gradient or an asymmetry that the structure's symmetry forbids."], "caution": "The crystal's structure or ground state is in some doubt; see the notes after the results.", "structure": {"cell": {"a": 13.799, "b": 3.638, "c": 6.088, "beta": 107.54}, "sites": [["Ru", "2a", 0, 0, 0], ["Cu", "4i", 0.2697, 0, 0.3592], ["Zn", "4i", 0.0972, 0, 0.4572], ["Zn", "4i", 0.1813, 0, 0.9079], ["Zn", "4i", 0.3612, 0, 0.8149], ["Zn", "4i", 0.4547, 0, 0.2716]], "relaxed_in": "r²SCAN", "starting_structure": "a calculated one from the Alexandria database"}, "values": {"sites": {"Ru": {"isomer_shift_mm_per_s": -0.6, "quadrupole_coupling_mm_per_s": 0.48, "Vzz_1e21_V_per_m2": 6.13, "asymmetry": 0.55, "Vzz_axis": "along b", "contact_hyperfine_field_T": null}}}, "ground_state": {"method": "r²SCAN", "program": "dft", "energy_above_hull_meV_per_atom": 55, "magnetic_order": "ferromagnetic", "kind_of_order_is_decided_in_this_method": false}, "notes_on_the_results": {"notes": ["At Ru the calculation gives a contact hyperfine field of −3.2 T, counted as positive along the crystal's net spin moment.", "By Löwdin's projections, Ru's d orbitals hold 8.07 electrons, and dxy + dx²−y² − (dxz + dyz)/2 − dz² is +0.14, with z along the axis of Vzz. These counts move charge from anions to cations, so they compare only between sites with like neighbours, and to about 0.03 electron. A positive imbalance makes Vzz more positive, but uneven p orbitals, which aren't counted, often outweigh it.", "The remaining notes are on the crystal's structure and ground state.", "Started from a learned potential's guess instead, DFT relaxes the crystal into another form, with space group Immm and 13.60 Å³ per atom, which is 5 meV per atom lower.", "The magnetic order is undecided, since the lowest states are too close to rank with confidence. DFT often gives a metal weak moments that the real one lacks, so this one's may not be real.", "The ground state leaves out spin–orbit coupling, which is strong on Ru, and can change or remove the moments, and with them the order and any gap."]}, "run_times": {"this_property": ["r²SCAN single point with electric field gradients, 2 runs (11 atoms, spin-polarised): 67 s (648 k-points) and 1.7 min (1,440 k-points) on 16 vCPUs (Intel Xeon).", "r²SCAN single point (11 atoms, 768 k-points, spin-polarised): 64 s on 16 vCPUs (AMD EPYC).", "Together these used 62 vCPU-minutes."]}}